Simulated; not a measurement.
{"formula": "Ba2AgAu4Ge3", "space_group": "P-4m2", "property": "optical response and colour of a metal", "method": {"name": "r²SCAN", "program": "dft", "known_error": "In our tests on 21 metals, its reflectance near 633 nm missed the measured one by 4 percentage points in the median, but by 19 to 28 in copper, TiN and AuAl₂, and in an earlier test by 38 in VN."}, "notes": ["The spectrum is that of independent particles, without local fields or spin–orbit coupling. The free electrons' damping isn't calculated, but taken as 0.1 eV. The transitions between bands are smeared by 0.1 eV, and their lifetimes, which would smooth peaks and dips, are left out.", "A reflectance is a flat surface's at normal incidence, and the colour is that of its mirror reflection in daylight. They and ε are means over polarisations. The film is free-standing and has that mean ε, and the sunlight is AM1.5G. The sphere is far smaller than the wavelength, and a value for a range is a mean over photon energy. The dip is the lowest clear local minimum from 390 to 750 nm, and its place is only rough.", "r²SCAN puts the filled d bands of Au too high, so any transitions from them begin too low, in a true metal by some tenths of an eV.", "The lowest plasmon is taken as the first energy at which ε₁ rises through zero with an ε₂ under 2, or under 5 if that zero is sharp. The strongest peak of energy loss can lie far higher. Over 8 eV ε₁ often grazes zero, so the plasmon can be many eV wide, and another zero could have counted. Its energy hasn't been tested against measurement."], "values": {"unscreened_plasma_energy_of_free_electrons_eV": 4.06, "least_unscreened_plasma_energy_over_polarisations_eV": 3.04, "polarisation_of_plasmon_and_onset": "across c", "lowest_plasmon_eV": 11.49, "interband_onset_eV": null, "reflectance_percent": {"450 nm": 51, "550 nm": 59, "633 nm": 55, "650 nm": 54}, "permittivity_at_633_nm": {"ε1": 0.58, "ε2": 21}, "dip_in_reflectance": {"wavelength_nm": 720, "reflectance_percent": 48}, "interband_ε2": {"0.5 eV": 70, "0.75 eV": 38, "1 eV": 21, "1.25 eV": 14, "1.5 eV": 16, "2 eV": 20, "3 eV": 8.4, "5 eV": 5.8}, "colour_CIELAB": {"L*": 81, "a*": -6, "b*": 5, "C*": 8}, "sunlight_absorbed_by_an_opaque_piece_percent": 42, "daylight_through_a_10_nm_film_percent": 23, "width_of_hyperbolic_range_eV": 0.0, "absorption_of_a_small_sphere_in_water_um2_per_um3": {"400 to 700 nm": 21, "700 to 1350 nm": 7.5}, "mean_interband_ε2_from_800_to_2500_nm": 28}, "structure": {"cell": {"a": 4.678, "c": 10.547}, "sites": [["Ba", "2g", 0, 0.5, 0.2498], ["Ag", "1a", 0, 0, 0], ["Au", "1c", 0.5, 0.5, 0.5], ["Au", "1d", 0, 0, 0.5], ["Au", "2g", 0, 0.5, 0.8682], ["Ge", "1b", 0.5, 0.5, 0], ["Ge", "2g", 0, 0.5, 0.6224]], "relaxed_in": "r²SCAN", "starting_structure": "a calculated one from the Alexandria database"}, "ground_state": {"method": "r²SCAN", "program": "dft", "energy_above_hull_meV_per_atom": 23, "magnetic_order": "none"}, "notes_on_the_results": {"notes": ["The free electrons' plasma energy is 4.06 eV (4.5 across c and 3.0 along c). The plasmon is given for light polarised across c, where the crystal conducts best. That polarisation's ε₁ first rises through zero at 1.27 eV, but with an ε₂ of 14 that is too damped to count as a plasmon. The lowest zero that is sharp, or has little loss, is the plasmon at 11.49 eV.", "Up to 8 eV, the mean ε₂ of the transitions between bands has a local peak of 20 at 2.0 eV. For light polarised across c, the ε₂ of the transitions between bands is already over 1 at 0.3 eV, the lowest energy that is looked at, so no onset is given. A clear window, in which it stays under 1 just above the plasmon, is looked for only where the plasmon lies under 5 eV.", "At 633 nm, by axis, ε is 3.6 + 22i across c and −5.4 + 19i along c. Depending on the polarisation, it reflects 53% across c and 59% along c, a contrast of 6 points.", "The absorption of a small sphere of it in water has no strong, clear peak between 0.5 and 5 eV, but rises to 68 μm² per μm³ by 5 eV. The sphere's plasmon needs ε₁ near −3.5 and a small ε₂.", "From 2.95 eV to 5.22 eV, ε₁ is negative for one polarisation and positive for another, and that is the widest of several such stretches. But to count as hyperbolic it has to be larger in size than ε₂ in both, and no such range is 0.05 eV wide. Within that stretch it comes nearest at 3.56 eV, where ε is −2.3 + 6.6i across c and 1.3 + 7.4i along c."]}, "run_times": {"this_property": ["r²SCAN single point with independent-particle optics (10 atoms, 256 k-points, 128-point k-mesh for the optics, 156 bands, k·p interpolation between the k-points): 2.4 min on 4 vCPUs (AMD EPYC)."]}}